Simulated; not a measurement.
{"formula": "BaTeSe", "space_group": "Imm2", "property": "Seebeck coefficient against doping and temperature", "of": {"carriers": "holes"}, "method": {"name": "Boltzmann equation at a constant relaxation time, on HSE06's bands with spin–orbit coupling, as our own script fitted them to its levels and r²SCAN's", "program": "The DFT code and BoltzTraP2 26.3.1", "known_error": "In our tests on five undoped semimetals at 300 K, it had the wrong sign in two, and missed the measured coefficients by 8 to 79 μV/K, while it gave another, Fe₂VAl, a false gap of about 1 eV. In later tests with the DFT code on ScAs and WSi₂, whose bands overlap by over 1 eV, it had the right signs, and missed their small coefficients by up to 7 μV/K. Our only test on a doped crystal whose bands overlap by over 0.1 eV in r²SCAN was Cu₃SbSe₄, which is really a semiconductor, and there it missed measured coefficients by up to 370 μV/K. Our checks add no k-points between the lines that a note describes, so a value can occasionally be off by several times what they show, above all where many bands cross near an edge, as in a supercell."}, "notes": ["Each mass is that of one parabolic band with as many holes and the same conductivity or Seebeck coefficient. Those are of the holes alone, and count the undoped crystal's own among them.", "While one sign of carrier conducts, the coefficient depends on how the relaxation time changes with energy, and not on its length. The second set of values has scattering in proportion to the density of states, which in doped crystals missed measurements by more, nearly always falling short, and sometimes had the wrong sign. Among undoped semimetals it had the measured sign in CoSi, NbP, NbAs, TaAs and ScAs, but on r²SCAN's bands not in Fe₂VAl.", "Doping only moves the Fermi level in the static crystal's bands, which is crude at 10²¹ per cm³. Phonon drag and polarons are left out, and whether the crystal can be so doped or so heated isn't calculated."], "caution": "Some of these results are doubtful; see the notes after them.", "values": {"net_doping_per_cm3": [1e+18, 1e+19, 1e+20, 1e+21], "seebeck_coefficient_microvolt_per_K": {"300 K": [null, null, -4, -13], "600 K": [-8, -8, -9, -26], "900 K": [-13, -13, -15, -35]}, "seebeck_coefficient_with_scattering_by_density_of_states_microvolt_per_K": {"300 K": [-10, -10, -11, -29], "600 K": [-23, -23, -25, -46], "900 K": [-41, -41, -42, -60]}, "seebeck_coefficient_by_axis_microvolt_per_K": {"a": {"300 K": [18, 18, 18, 13], "600 K": [38, 37, 36, 25], "900 K": [56, 56, 53, 36]}, "b": {"300 K": [null, null, -6, -17], "600 K": [-12, -12, -13, -34], "900 K": [-19, -19, -21, -46]}, "c": {"300 K": [null, null, null, null], "600 K": [null, null, null, null], "900 K": [null, null, null, null]}}, "conductivity_over_relaxation_time_1e18_per_ohm_m_s": {"300 K": [240, 240, 240, 200], "600 K": [240, 240, 230, 200], "900 K": [230, 230, 230, 190]}, "conductivity_over_relaxation_time_by_axis_1e18_per_ohm_m_s": {"a": {"300 K": [56, 56, 59, 82], "600 K": [55, 56, 58, 81], "900 K": [54, 55, 57, 80]}, "b": {"300 K": [660, 660, 650, 520], "600 K": [650, 650, 640, 510], "900 K": [640, 640, 630, 500]}, "c": {"300 K": [null, null, null, null], "600 K": [null, null, null, null], "900 K": [null, null, null, null]}}, "undoped_seebeck_coefficient_microvolt_per_K": {"300 K": null, "600 K": -8, "900 K": -13}, "undoped_seebeck_coefficient_with_scattering_by_density_of_states_microvolt_per_K": {"300 K": -10, "600 K": -23, "900 K": -41}, "undoped_seebeck_coefficient_by_axis_microvolt_per_K": {"a": {"300 K": 19, "600 K": 38, "900 K": 56}, "b": {"300 K": null, "600 K": -12, "900 K": -19}, "c": {"300 K": null, "600 K": null, "900 K": null}}, "undoped_conductivity_over_relaxation_time_1e18_per_ohm_m_s": {"300 K": 240, "600 K": 240, "900 K": 230}, "undoped_conductivity_over_relaxation_time_by_axis_1e18_per_ohm_m_s": {"a": {"300 K": 56, "600 K": 55, "900 K": 54}, "b": {"300 K": 660, "600 K": 650, "900 K": 640}, "c": {"300 K": null, "600 K": null, "900 K": null}}, "undoped_carriers_of_each_sign_per_cm3": {"300 K": 9.8e+20, "600 K": 9.8e+20, "900 K": 9.8e+20}, "fermi_level_below_the_valence_band_top_eV": {"300 K": [0.44, 0.44, 0.46, 0.62], "600 K": [0.43, 0.44, 0.45, 0.62], "900 K": [0.43, 0.43, 0.45, 0.61]}, "conductivity_mass_in_electron_masses": {"300 K": [0.93, 0.94, 0.95, 1.1], "600 K": [0.95, 0.95, 0.96, 1.1], "900 K": [0.97, 0.97, 0.99, 1.1]}, "seebeck_mass_in_electron_masses": {"300 K": [null, null, 0.55, 0.44], "600 K": [0.57, 0.57, 0.56, 0.49], "900 K": [0.58, 0.58, 0.58, 0.55]}, "overlap_of_these_bands_eV": 0.92}, "structure": {"cell": {"a": 4.401, "b": 5.504, "c": 17.458}, "sites": [["Ba", "2a", 0, 0, 0], ["Ba", "2a", 0, 0, 0.2821], ["Te", "2a", 0, 0, 0.4767], ["Te", "2a", 0, 0, 0.6512], ["Se", "2a", 0, 0, 0.8092], ["Se", "2b", 0, 0.5, 0.6439]], "relaxed_in": "r²SCAN+rVV10", "starting_structure": "a calculated one from the Alexandria database"}, "ground_state": {"method": "r²SCAN+rVV10", "program": "dft", "energy_above_hull_meV_per_atom": 101, "magnetic_order": "none"}, "notes_on_the_results": {"notes": ["The bands are r²SCAN's, corrected by a fit to HSE06's own levels at 54 k-points. Near the edges the fit misses a point that is left out of it by about 8 meV, on average.", "The bands have an overlap of 0.92 eV, against an overlap of 1.08 eV in r²SCAN with spin–orbit coupling. A narrow gap or an overlap can change much with the method, and these results with it. HSE06 was made self-consistent on a thin k-mesh, which can widen a narrow gap by about 0.05 eV.", "Within 0.3 eV of their top, the valence bands have maxima at Γ (one valley).", "The sums count the calculated bands' states within 1.2 eV of the band edges, with BoltzTraP2's limit on the Fermi function's argument (fd._FD_XMAX) set to 60. For the second set, our script finds the mean squared velocity at each energy in bins of 0.005 meV, on up to eight randomly shifted k-meshes.", "BoltzTraP2 interpolated the bands from 1,416 k-points that symmetry leaves distinct, and misses further points in and around the overlap by about 2 meV. The crystal's lattice planes lie up to 8.7 Å apart, so each k-point near a band edge was put on a line of 16 across the zone, at right angles to those planes. As a check, the sums were repeated with lines of half as many, and with a Fourier series that is smoother from one line to the next, and on a coarser mesh of the interpolated bands, each time with other random shifts. That changes the given tables of Seebeck coefficients and conductivities by 5% or less, with a coefficient's size taken as at least 86 μV/K and at most 500. Any that it changes by over 5%, or doesn't give, is null, as is an axis's coefficient wherever its conductivity is. So is any mass or power factor that rests on one, or itself changes by over 10%, or whose best doping isn't settled. The values along an axis are null wherever it conducts under 2% as well as the best, since the fit's errors of a few meV can exceed the bands' own dispersion along it.", "If the real crystal has a gap, even HSE06 may leave it too narrow or closed, since the structure was relaxed without one, which can move the bonds that set it.", "The undoped crystal's own electrons and holes change the coefficient by 10 μV/K or more up to 10²¹ per cm³ at 300 K, up to 10²¹ at 600 K and up to 10²¹ at 900 K, and the second set's often at heavier doping and lower temperature too. Those values, of which some even have their sign reversed, hang on the overlap, and on giving electrons and holes the same relaxation time.", "The undoped values hang on the overlap, and the coefficient above all on the assumption that electrons and holes have the same relaxation time.", "The values without an axis are for grains of all orientations side by side. It can conduct under 5% as well along c as it does at best, so the coefficient there is of little use, and a few carriers of the other sign can set it.", "No doping that was calculated gives the coefficient the carriers' own sign, so they have no power factor."]}, "run_times": {"this_property": ["r²SCAN single point, 2 runs (6 atoms): 9 s (48 k-points) and 38 s (405 k-points) on 4 vCPUs.", "r²SCAN single point with band energies (6 atoms, 240 k-points, bands at 176 k-points): 12 s on 16 vCPUs (AMD EPYC).", "r²SCAN+SOC single point with band energies, 11 runs (6 atoms, 288 k-points): from 9 s (bands at 6 k-points) to 49 s (bands at 131 k-points) on 16 vCPUs, summing to 5.0 min.", "Gaussian-process model of a hybrid's correction to the bands, 3 runs: 1 to 2 s each on 4 vCPUs (AMD EPYC), summing to 5 s.", "HSE06+SOC single point with band energies, 2 runs (6 atoms, 15 k-points, light settings): 55 s (bands at 20 k-points) and 71 s (bands at 28 k-points) on 16 vCPUs (AMD EPYC).", "r²SCAN+SOC single point with band energies, 4 runs (6 atoms, 288 k-points): from 86 s (bands at 161 k-points) to 2.3 min (bands at 160 k-points) on 16 vCPUs (Intel Xeon), summing to 7.4 min.", "BoltzTraP2, band interpolation and Boltzmann transport, 4 runs (6 atoms, 14 bands): from 58 s to 2.4 min (both of those: 1,416 irreducible k-points) on 4 vCPUs, summing to 7.3 min.", "BoltzTraP2, band interpolation and search for valleys (6 atoms, 14 bands, 779 irreducible k-points): 33 s on 4 vCPUs (AMD EPYC).", "Together these used 4.5 vCPU-hours."]}}